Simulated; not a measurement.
{"formula": "MgHgTe2", "space_group": "I-42d", "property": "point defect", "of": {"defect": "La on Hg's site"}, "method": {"name": "r²SCAN+rVV10 supercell at one k-point, searched from several starting structures in PBEsol, corrected for its size, and set against HSE06's band edges", "program": "VASP 6.6.1, with our DFT code for the band edges and the permittivity, and pydefect 0.10.1 for the correction"}, "notes": ["Charges from +1 to −1 were calculated, in a supercell of 48 atoms whose images lie 12.1 Å apart. There, at one mean-value k-point, away from Γ, VASP relaxed twelve defect structures with PBEsol, and then, with r²SCAN+rVV10, the best at each charge that the defect held. A relaxation stops, often at its first step in the second functional, once it is predicted to gain under 4 meV more in the first or 8 meV in the second, and that gain is counted. One that runs out of steps may have up to 50 meV left. The size correction (after Kumagai and Oba) uses a static permittivity of 12.3 to 13.8 by axis.", "Where La has a partly filled d or f shell, its levels are less sure, since r²SCAN misplaces such a shell.", "This La has its usual valence at a charge of +1, so at −1 the last electrons may be trapped on the host's atoms beside it. Only the nearest neighbours are listed, so longer bonds may be left out.", "The remaining notes are on the crystal's structure and ground state.", "The gap in r²SCAN+rVV10 is typically 20 to 30% too narrow, by our tests.", "With spin–orbit coupling a gap in r²SCAN+rVV10 is usually too narrow, so it needn't be nearer the real one than the gap without."], "caution": "Some of these results are doubtful; see the notes after them.", "structure": {"cell": {"a": 6.464, "c": 13.029}, "sites": [["Mg", "4a", 0, 0, 0], ["Hg", "4b", 0, 0, 0.5], ["Te", "8d", 0.2431, 0.25, 0.125]], "relaxed_in": "r²SCAN+rVV10", "starting_structure": "a calculated one from the Alexandria database"}, "values": {"host_band_gap_eV": 1.63, "stable_charges": [1, -1], "transition_levels": [{"charges": "+1/-1", "above_valence_band_eV": 1.48, "below_conduction_band_eV": 0.15}], "formation_energy_with_fermi_level_at_valence_band_top_eV": {"+1": 0.66, "-1": 3.62}, "formation_energy_with_fermi_level_in_mid_gap_eV": 1.47, "growth_for_these_energies": {"favours_the_defect": "most", "chemical_potentials_from_elements_at_0_K_eV": {"La": -4.28, "Hg": 0.0}, "in_equilibrium_with": ["the phases into which the crystal would decompose, in its place", "elemental Hg", "solid HgTe from the Materials Project", "solid LaTe₂ from the Materials Project"]}}, "ground_state": {"method": "r²SCAN+rVV10", "program": "our DFT code", "energy_above_hull_meV_per_atom": 15, "magnetic_order": "none"}, "notes_on_the_results": {"notes": ["Aligned by the mean electrostatic potential, HSE06's valence-band top lies 0.24 eV below r²SCAN+rVV10's, and its conduction-band bottom 0.14 eV above r²SCAN+rVV10's, whose gap is 1.25 eV with the supercell's settings. These values leave out spin–orbit coupling, which narrows the ground state's gap by 0.24 eV. Unless it is said below, a deep level stays put while those edges move, so its depth changes by that edge's shift.", "The level (+1/−1) takes more than one electron at once (negative U), and there the charge 0 lies 0.14 eV higher by a hydrogen-like estimate.", "At a charge of +1, it has 4 Te at 3.08 Å, where Hg had 4 Te at 2.83 Å. At a charge of −1, it has 5 Te at 3.10 to 3.43 Å, where Hg had 4 Te at 2.83 Å, and lies 1.3 Å off the site, and one Hg atom has moved 1.8 Å off its site.", "These energies put the crystal 15 meV per atom above its competing phases of other formulas, which is within the functional's error, so it is taken as level with them, which narrows the chemical potentials' range or fixes them.", "Another form of this crystal is 3 meV per atom lower, so this one may be unstable to a distortion that this supercell can't hold."], "on_the_method": {"known_error": "Twenty donors' levels were 0.15 eV from measured ones on average, but the seven deeper than 0.1 eV were 0.4 off and the worst 1.4; formation energies were 0.5 eV off for Schottky and Frenkel pairs, nearly all in halides, and a like calculation of neutral oxygen vacancies was 0.8 eV off."}}, "run_times": {"this_property": ["Our DFT code, r²SCAN single point, 2 runs (8 atoms): 9 s (32 k-points) and 13 s (147 k-points) on 4 vCPUs (AMD EPYC).", "Our DFT code, r²SCAN single point with band energies, 3 runs (8 atoms): from 9 s (32 k-points, bands at 3 k-points) to 14 s (75 k-points, bands at 4 k-points) on 4 vCPUs (AMD EPYC), summing to 36 s.", "Our DFT code, HSE06 single point (8 atoms, 75 k-points): 50 s on 16 vCPUs (AMD EPYC).", "Our DFT code, r²SCAN DFPT Γ-point phonons, permittivity and Born charges with their ground state (8 atoms, 75 k-points, further k-points of its own for the field's response): 32 s on 16 vCPUs (AMD EPYC).", "pydefect, finite-size charge corrections, 13 runs: 2 to 3 s each on 4 vCPUs (AMD EPYC), summing to 28 s.", "Its runs, timed or not, include those on the perfect crystal, and any on an element, but not those behind its hull of competing phases."]}}